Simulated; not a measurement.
{"formula": "KO2", "space_group": "I4/mmm", "property": "relaxed structure and ground state", "method": {"name": "rev-vdW-DF2", "program": "VASP 6.6.1", "in_general": "The crystal is relaxed with density functional theory in VASP, a plane-wave PAW code, using rev-vdW-DF2, a nonlocal van der Waals functional, with spin. DFT starts from a learned potential's guess (PET-MAD or PET-OMat) where that lies near the starting structure, and from the starting structure too where the guess goes far. A few collinear magnetic orders are tried wherever a moment survives, and the relaxation keeps the starting symmetry unless such an order lowers it. All this is at 0 K, for perfectly ordered crystals, without zero-point energy, spin–orbit coupling or a Hubbard U. VASP gives the energies, forces and stresses, and our own optimiser moves the atoms and the cell, with the stress corrected for the finite cutoff.", "caveats": ["The ground state's runs didn't search the filling of the open d or f shell, so a state of lower energy, perhaps with a gap, may have been missed."]}, "values": {"volume_Å3_per_atom": 16.6, "density_g_per_cm3": 2.37, "formation_energy_eV_per_atom": -1.001, "band_gap_eV": 0.0, "magnetic_order": "ferromagnetic", "net_spin_moment_μB_per_formula_unit": 1.0, "largest_atomic_spin_moment_μB": 0.33}, "structure": {"cell": {"a": 3.868, "c": 6.658}, "sites": [["K", "2a", 0, 0, 0], ["O", "4e", 0, 0, 0.3987]], "relaxed_in": "rev-vdW-DF2", "starting_structure": "a measured one from the Crystallography Open Database", "before_relaxation": {"space_group": "I4/mmm", "cell": {"a": 4.033, "c": 6.699}, "sites": [["K", "2a", 0, 0, 0], ["O", "4e", 0, 0, 0.4045]]}}, "measured": ["Measured at an unlisted temperature: a = 4.033 Å and c = 6.699 Å (Abrahams and Kalnajs, Acta Crystallographica 8, 503, 1955; COD 2310803). The relaxed volume is 8.6% smaller. In the measured cell, the relaxed fractional coordinates put every atom within 0.04 Å of its measured place."], "notes_on_the_results": {"notes": ["Relaxed KO₂: space group I4/mmm, 3 atoms in the primitive cell, 16.60 Å³ per atom, 2.37 g/cm³", "Neighbours: K has 10 O (2 at 2.65 and 8 at 2.82 Å). O has 1 O at 1.35 Å and 5 K (1 at 2.65 and 4 at 2.82 Å). The shortest K–K distance is 3.87 Å.", "Formation energy: −1.001 eV per atom, from bcc K (space group Im-3m) and O₂ molecules.", "Magnetism: ferromagnetic, with a net moment of 1.00 μB per formula unit (μ₀M = 0.234 T). The moments within atomic spheres, whose radii are about 0.4 of each atom's shortest bond and so grow with it, are O 0.33 μB.", "This is the lowest state found from six collinear starts. On the structure relaxed from parallel spins, rougher runs with fewer k-points give the states these energies in meV per O, by the share of O–O pairs that are opposed: parallel, 0; 1/4 at 3.38 Å and half at 3.87 Å, +13.1; half at 3.38 Å and half at 3.87 Å, +21; half at 3.38 Å and all at 3.87 Å, +40. With each relaxed and with the full k-points, the best other state of short period lies 15.3 meV per O higher. An order that turns over less often, as with two layers up and two down, or unevenly, as with one spin in four, lies closer to parallel spins, at +12.6 meV per O with the full k-points, but isn't counted as the best other state. The list leaves out further states, from +48 up.", "Band gap (rev-vdW-DF2): none, so it is a metal. The density of states at the Fermi level, averaged over about 0.1 eV, is 0.75 per eV per atom. Its spin polarisation is 100%, in favour of the minority spin. It is a half-metal: the majority spin has a gap of 4.91 eV, with the Fermi level 0.67 eV above the gap's lower edge. But its O₂ or O₃ groups have unpaired electrons, which rev-vdW-DF2 spreads into a band. The superoxides of K, Rb and Cs are really insulators (Kováčik et al., 2012, arXiv:1206.1423), and this crystal may well be one too."]}, "run_times": {"this_calculation": ["VASP, rev-vdW-DF2 single point, 10 runs: from 11 s (3 atoms, 245 k-points, light settings) to 5.8 min (12 atoms, 576 k-points, spin-polarised) on 16 vCPUs, summing to 15 min.", "The learned potential PET-OMat, finite-difference Hessian to precondition DFT's relaxation, 4 runs: from 7 s (3 atoms) to 7 s (12 atoms) on 4 vCPUs (Intel Xeon), summing to 28 s.", "VASP, rev-vdW-DF2 relaxation, 4 runs (spin-polarised): from 82 s (3 atoms, 432 k-points, 4 steps) to 8.5 min (6 atoms, 240 k-points, 6 steps) on 16 vCPUs, summing to 19 min.", "VASP, rev-vdW-DF2 single point with band energies (3 atoms, 2,304 k-points, bands at 200 k-points, spin-polarised): 76 s on 16 vCPUs (Intel Xeon).", "Together these used 9.5 vCPU-hours."]}}